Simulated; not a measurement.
{"formula": "KSr3IrO6", "space_group": "R-3c", "property": "orbital make-up of the electronic states", "method": {"name": "r²SCAN, with Löwdin's projections of the states", "program": "our DFT code", "known_error": "In our tests on 61 crystals, our DFT code and VASP agreed within 0.05 eV on a centre and 1 point on a share nine times in ten, but another choice of orbitals often changes a share by 10 to 60% of itself, and typically moves a centre by 0.1 eV, or by 0.3 for an early metal's d and 0.7 for a metal's p."}, "notes": ["Our DFT code projects the states on free atoms' orbitals, made orthogonal by Löwdin's method, and our own script averages over energy, so counts and shares are approximate.", "A shell's centre is the mean energy of the middle 80% of its filled states, over all its element's atoms, and its marks are the means around their 10% and 90% points. Its count includes its share of the bonds, so a formally empty shell has one too.", "What a shell has below the lowest energy that is counted, as in the 2s bands of N, O and F, is left out, so its count can be short.", "Energies are from the valence-band top, and states are counted down to −12 eV, or −17 for K 3p. A shell may have gaps between its marks, so its centre is a mean and needn't be a level. Weight in a distant band can pull a mark far out, and the centre too.", "The shares of the highest filled and the lowest empty state are means over any states that are degenerate with them. Those within 0.3 eV can differ, since a flatter band nearby can outweigh that state.", "The rest of the states lies in shells that aren't named, such as most elements' outer s, or in no orbital, as between the atoms. Most metals' empty p shells aren't projected on, so their neighbours' counts and shares take in part of that weight.", "The empty d shell of Sr is projected on for the shares, and not for the counts.", "The d shell of Sr is wide enough to take in part of the neighbours' states, so its weight in the filled states can be too high.", "These states are calculated without spin–orbit coupling, which would split Ir 5d, and could mix or swap the make-up of the band edges.", "The remaining notes are on the crystal's structure and ground state.", "The ground state's two gaps alone don't show whether spin–orbit coupling has inverted the bands.", "The magnetic orders were compared without spin–orbit coupling, which is strong on Ir, and can change which is lowest.", "r²SCAN can choose the wrong magnetic order, or give one to a crystal that really has none."], "caution": "The crystal's structure or ground state is in some doubt; see the notes after the results.", "structure": {"cell": {"a": 9.627, "c": 12.212}, "sites": [["K", "6a", 0, 0, 0.25], ["Sr", "18e", 0.3598, 0, 0.25], ["Ir", "6b", 0, 0, 0], ["O", "36f", 0.0277, 0.1857, 0.4096]], "relaxed_in": "r²SCAN", "starting_structure": "a calculated one from the Open Quantum Materials Database"}, "values": {"filled_shells": {"K 3p": {"electrons_per_atom": 5.9, "centre_eV": -13.22, "lower_mark_eV": -13.3, "upper_mark_eV": -13.0}, "Ir 5d": {"electrons_per_atom": 6.4, "centre_eV": -4.61, "lower_mark_eV": -6.3, "upper_mark_eV": -0.6}, "O 2p": {"electrons_per_atom": 5.1, "centre_eV": -3.22, "lower_mark_eV": -5.8, "upper_mark_eV": -1.7}}, "shares_within_0.3_eV_of_the_valence_band_top_percent": {"Ir 5d": 48, "O 2p": 43, "Sr 4d": 6, "the rest": 3}, "shares_within_0.3_eV_of_the_conduction_band_bottom_percent": {"Ir 5d": 53, "O 2p": 40, "Sr 4d": 4, "the rest": 3}, "shares_of_the_highest_filled_state_percent": {"O 2p": 52, "Ir 5d": 45, "Sr 4d": 2, "the rest": 2}, "shares_of_the_lowest_empty_state_percent": {"Ir 5d": 54, "O 2p": 37, "Sr 4d": 6, "the rest": 3}}, "ground_state": {"method": "r²SCAN", "program": "our DFT code", "energy_above_hull_meV_per_atom": 0, "magnetic_order": "antiferromagnetic"}, "notes_on_the_results": {"notes": ["The highest energy at which K 3p holds most of the states is −12.97 eV, and the next band begins 6.50 eV above that.", "The remaining notes are on the crystal's structure and ground state.", "Without a U, the gap in r²SCAN of a compound with moments on an open d shell can be several times too narrow.", "By the formula's charges, its Ir has four 5d electrons, and in an octahedron spin–orbit coupling usually leaves such an ion with no moment (J = 0). So the real crystal may well have no moments on Ir, and no order of them. In our tests K₂OsBr₆ and Ba₂YIrO₆ kept their moments even with the coupling, though both are really non-magnetic (Warzanowski et al., doi:10.1103/PhysRevB.108.125120, 2023; and Hammerath et al., arXiv:1707.06027, 2017)."]}, "run_times": {"this_property": ["Our DFT code, r²SCAN single point with density of states, 2 runs (22 atoms, 5×5×5 k-mesh, 8×8×8 k-mesh for the density of states, spin-polarised): 80 s to 1.7 min each on 16 vCPUs (Intel Xeon).", "Of these, the runs added for the analysis of the shells (methods run: r²SCAN) used 21 vCPU-minutes.", "Of these, the runs added for the analysis of the band edges (methods run: r²SCAN) used 27 vCPU-minutes.", "A calculation may also rest on runs that weren't added for it."]}}